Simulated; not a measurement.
{"material": "amorphous Ge₁₃Se₈₇", "nominal_atomic_percent": {"Ge": 13.0, "Se": 87.0}, "how_its_cells_were_made": "A learned potential (a NEP) cooled 6 melts of about 100 atoms (starting temperature 1200 K) at 0.7 K/ps, under 0.3 GPa, and another, PET-MAD, annealed them. VASP, in r²SCAN+rVV10 without spin, then relaxed each glass's atoms and volume at 0 K. The melts were cooled under a load, which was chosen to bring six trial glasses near their measured densities. So fast a quench leaves more disorder than a real glass has, and the composition may really crystallise or unmix.", "cell": "Number 3 of 6. One cell's values scatter about the glass's.", "atoms_in_the_cell": {"Ge": 13, "Se": 87}, "structure": {"method": "A learned potential's quench, last relaxed in r²SCAN+rVV10 by our DFT code.", "cubic_cell_side_angstrom": 14.584, "positions_angstrom": {"Ge": [[5.53, 1.53, 7.95], [3.42, 0.82, 13.75], [9.04, 9.53, 11.3], [9.37, 9.93, 5.66], [13.42, 1.05, 7.52], [0.11, 13.87, 9.64], [13.99, 7.3, 1.11], [5.42, 6.66, 3.44], [10.12, 13.36, 14.58], [6.07, 4.17, 5.78], [5.76, 8.74, 12.0], [7.48, 10.07, 8.09], [3.25, 4.26, 7.79]], "Se": [[0.83, 6.18, 2.68], [2.25, 1.56, 11.78], [7.96, 4.32, 1.35], [8.72, 10.07, 13.62], [11.58, 6.2, 5.7], [8.9, 4.65, 10.3], [2.29, 5.51, 5.95], [8.87, 0.49, 9.55], [14.33, 13.45, 7.33], [11.77, 11.64, 14.29], [13.57, 12.9, 0.57], [3.29, 1.94, 7.18], [3.37, 8.58, 14.4], [11.75, 6.73, 7.94], [11.18, 0.9, 0.39], [11.97, 7.61, 2.33], [1.39, 9.0, 13.11], [10.75, 3.22, 10.07], [2.47, 11.0, 4.91], [8.7, 0.36, 2.92], [5.29, 9.12, 8.42], [0.08, 9.48, 0.38], [10.04, 4.37, 5.86], [5.71, 2.46, 10.11], [13.83, 1.05, 3.02], [10.35, 13.85, 8.19], [13.04, 9.65, 5.58], [0.99, 7.08, 7.24], [13.7, 4.67, 3.21], [2.71, 2.1, 1.04], [8.84, 8.29, 7.31], [11.17, 8.48, 11.06], [6.63, 1.33, 2.5], [13.84, 2.96, 1.59], [5.47, 5.07, 7.92], [11.35, 11.17, 6.14], [5.35, 14.55, 4.0], [0.91, 1.44, 4.57], [10.33, 4.24, 2.0], [4.47, 7.02, 13.06], [8.72, 13.42, 12.68], [9.73, 0.78, 11.7], [3.68, 7.84, 4.59], [0.71, 11.99, 3.76], [7.99, 5.57, 13.98], [3.78, 9.89, 3.26], [7.61, 7.66, 11.03], [12.45, 4.67, 10.82], [6.26, 8.09, 1.75], [3.45, 14.05, 2.81], [2.43, 13.41, 10.03], [2.8, 13.1, 14.01], [13.88, 1.52, 9.82], [4.56, 10.1, 10.41], [7.21, 2.17, 6.35], [4.59, 4.7, 2.4], [5.89, 13.77, 8.14], [13.2, 0.26, 13.92], [8.83, 12.82, 1.92], [11.16, 0.97, 6.8], [6.39, 10.42, 13.6], [13.54, 6.0, 13.73], [11.13, 5.87, 13.9], [10.49, 3.03, 3.98], [13.74, 10.24, 3.43], [0.88, 3.22, 12.82], [14.46, 2.76, 6.23], [9.25, 9.23, 3.42], [2.28, 7.13, 9.19], [5.66, 0.31, 11.26], [2.46, 4.06, 14.28], [8.38, 11.33, 9.91], [4.15, 13.02, 6.74], [4.11, 3.57, 4.43], [7.3, 5.85, 4.69], [13.46, 12.71, 11.29], [12.27, 9.79, 9.44], [6.88, 9.75, 3.29], [10.71, 7.91, 0.37], [4.28, 12.54, 1.14], [5.76, 1.06, 13.46], [2.77, 11.88, 8.31], [14.13, 10.56, 10.61], [2.16, 4.85, 9.82], [7.66, 11.5, 6.17], [7.63, 4.01, 12.15], [13.51, 5.39, 8.86]]}}, "density": {"method": "The volume that VASP's r²SCAN+rVV10 gave after the learned potential's quench.", "known_error": "It was about 4% under the measured density in 32 chalcogenide glasses and films.", "g_per_cm3": 4.18}, "thermal_conductivity": {"method": "Calculated by the harmonic theory of Allen and Feldman, in r²SCAN+rVV10 without spin, by our plane-wave PAW DFT code. That relaxed the cell's atoms again at its volume, to 0.003 eV/Å, and found its force constants by perturbation theory, at 300 eV and Γ. They were interpolated to 4×4×4 wavevectors, with the long-ranged forces of the Born charges. A mode's diffusivity sums its couplings to the others by the heat flux, and we gave that sum's delta function a Gaussian's standard deviation of 0.36 meV, which is four spacings of the lower half of the modes. The modes have Bose–Einstein statistics, and the structure is frozen at every temperature. Anharmonicity, the long free paths of sound waves, any electrons' heat and a film's interfaces are left out.", "known_error": "It usually reads low, and it failed its check on changes. For about 35 chalcogenide glasses and films at room temperature, it gave a median of about 0.75 of the measured value, and 0.6 to 1.15 for eight in ten. Most bulk selenides read about 0.7, as did Ge₂Sb₂Te₅, the best-measured film, while one laboratory's films and two Te-rich glasses mostly read high. It followed the changes among bulk Ge–Ga–Se glasses, but among like tellurides it did worse than assuming none. Other temperatures are unchecked, and many such glasses soften or crystallise below 600 K.", "cautions": ["Some of these results are doubtful; see the notes after them."], "at_300_k_w_per_m_k": 0.125, "along_x_y_and_z_at_300_k_w_per_m_k": [0.138, 0.102, 0.134], "by_temperature_w_per_m_k": {"100 K": 0.116, "150 K": 0.121, "200 K": 0.123, "250 K": 0.124, "300 K": 0.125, "400 K": 0.125, "500 K": 0.126, "600 K": 0.126}, "notes_on_the_results": {"cautions": ["In this cell, some interpolated modes away from Γ are imaginary, and are left out."]}}, "dielectric_response": {"method": "Perturbation theory in r²SCAN+rVV10 by our DFT code, on one shifted k-point, with the ions' part from the harmonic modes at Γ. One soft mode can dominate that part in a cell.", "known_error": "These weren't checked against measurements, and defect levels in a quenched cell's gap can inflate them. In 99 chalcogenide cells the electronic constant was a median 6% above that of a method in VASP, and the static one 9%.", "electronic_dielectric_constant": 6.68, "static_dielectric_constant": 8.33, "mean_born_charges_e": {"Ge": 2.2, "Se": -0.33}}, "run_times": ["r²SCAN+rVV10 relaxation, perturbation theory with a field and Allen–Feldman sums in our DFT code (100 atoms): 1,090 s on 16 vCPUs (AMD EPYC)."]}